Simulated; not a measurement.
{"formula": "C9H16ClNO5", "space_group": "P-1", "property": "spin–orbit splittings at the band edges", "method": {"name": "r²SCAN with spin–orbit coupling", "program": "dft", "known_error": "In our tests on 11 semiconductors with no atom heavier than tellurium, r²SCAN's split-off energies were typically 5% under the measured ones (in Carrier and Wei, arXiv:cond-mat/0403409), while its gaps are usually too narrow, and its spin splittings have had only one test against measurement (Sakano et al., arXiv:1205.3005)."}, "notes": ["The bands, and so the gap, were made self-consistent with spin–orbit coupling, with no atom moved.", "The crystal has an inversion, which with time reversal keeps every level twofold, so no band's spins are split.", "Coordinates of k are in the reciprocal axes of the conventional cell.", "The remaining notes are on the crystal's structure and ground state.", "In a crystal of molecules, the gap in r²SCAN+rVV10 was typically 35 to 45% narrower than by G₀W₀ in our tests."], "structure": {"cell": {"a": 5.259, "b": 10.826, "c": 11.111, "alpha": 113.93, "beta": 94.22, "gamma": 99.14}, "sites": [["C", "2i", 0.0083, 0.1915, 0.1918], ["C", "2i", 0.1149, 0.3278, 0.0573], ["C", "2i", 0.1454, 0.2634, 0.3362], ["C", "2i", 0.159, 0.2233, 0.0943], ["C", "2i", 0.251, 0.3569, 0.9663], ["C", "2i", 0.3468, 0.1491, 0.0379], ["C", "2i", 0.3957, 0.2195, 0.3624], ["C", "2i", 0.4349, 0.2801, 0.9099], ["C", "2i", 0.4843, 0.1766, 0.9466], ["H", "2i", 0.0315, 0.6137, 0.9007], ["H", "2i", 0.0342, 0.2642, 0.6644], ["H", "2i", 0.0331, 0.9191, 0.8343], ["H", "2i", 0.0114, 0.2401, 0.3984], ["H", "2i", 0.0459, 0.4498, 0.3553], ["H", "2i", 0.1788, 0.777, 0.8098], ["H", "2i", 0.138, 0.0514, 0.6438], ["H", "2i", 0.1975, 0.7999, 0.2876], ["H", "2i", 0.1766, 0.926, 0.5131], ["H", "2i", 0.213, 0.4374, 0.9375], ["H", "2i", 0.2535, 0.4638, 0.4844], ["H", "2i", 0.3619, 0.448, 0.3435], ["H", "2i", 0.383, 0.0673, 0.0652], ["H", "2i", 0.3709, 0.8815, 0.098], ["H", "2i", 0.4666, 0.9418, 0.6572], ["H", "2i", 0.4973, 0.3641, 0.7884], ["O", "2i", 0.0661, 0.8245, 0.3456], ["O", "2i", 0.226, 0.9738, 0.6104], ["O", "2i", 0.3649, 0.0853, 0.3171], ["O", "2i", 0.402, 0.6971, 0.5781], ["O", "2i", 0.4287, 0.698, 0.1817], ["N", "2i", 0.2046, 0.4156, 0.3823], ["Cl", "2i", 0.2666, 0.4582, 0.691]], "relaxed_in": "r²SCAN+rVV10", "starting_structure": "a measured one from the Crystallography Open Database"}, "values": {"r²SCAN_gap_without_the_coupling_eV": 3.94, "r²SCAN_gap_with_the_coupling_eV": 3.94, "valence_top_at": "near k = (0.5, −0.5, 0.17)", "conduction_bottom_at": "near k = (0.5, −0.5, 0.33)", "valence_spin_splitting_meV": 0, "valence_spin_splitting_coefficient_α_eV_Å": 0, "conduction_spin_splitting_meV": 0, "conduction_spin_splitting_coefficient_α_eV_Å": 0}, "ground_state": {"method": "r²SCAN+rVV10", "program": "dft", "energy_above_hull_meV_per_atom": 124, "magnetic_order": "none"}, "notes_on_the_results": {"notes": ["Without the coupling, neither edge is a threefold level that lies clear of the other bands, so no split-off energy is given."]}, "run_times": {"this_property": ["r²SCAN single point, 2 runs (64 atoms): 4 s (16 k-points) and 11 s (72 k-points) on 16 vCPUs (AMD EPYC).", "r²SCAN single point with band energies, 2 runs (64 atoms, 16 k-points): 32 s (bands at 32 k-points) and 33 s (bands at 80 k-points) on 16 vCPUs (Intel Xeon).", "r²SCAN+SOC single point with band energies (64 atoms, 16 k-points, with a search for the band edges over many further k-points): 60 s on 16 vCPUs (Intel Xeon).", "Together these used 37 vCPU-minutes."]}}